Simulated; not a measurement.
{"formula": "ZrCuZn", "space_group": "Immm", "property": "optical response and colour of a metal", "method": {"name": "r²SCAN", "program": "dft", "known_error": "In our tests on 21 metals, its reflectance near 633 nm missed the measured one by 4 percentage points in the median, but by 19 to 28 in copper, TiN and AuAl₂, and in an earlier test by 38 in VN."}, "notes": ["The spectrum is that of independent particles, without local fields or spin–orbit coupling. The free electrons' damping isn't calculated, but taken as 0.1 eV. The transitions between bands are smeared by 0.1 eV, and their lifetimes, which would smooth peaks and dips, are left out.", "A reflectance is a flat surface's at normal incidence, and the colour is that of its mirror reflection in daylight. They and ε are means over polarisations. The film is free-standing and has that mean ε, and the sunlight is AM1.5G. The sphere is far smaller than the wavelength, and a value for a range is a mean over photon energy.", "r²SCAN puts the filled d bands of Cu too high, so any transitions from them begin too low, in a true metal by some tenths of an eV.", "The lowest plasmon is taken as the first energy at which ε₁ rises through zero with an ε₂ under 2, or under 5 if that zero is sharp. The strongest peak of energy loss can lie far higher. Over 8 eV ε₁ often grazes zero, so the plasmon can be many eV wide, and another zero could have counted. Its energy hasn't been tested against measurement."], "caution": "The crystal's structure or ground state is in some doubt; see the notes after the results.", "values": {"unscreened_plasma_energy_of_free_electrons_eV": 4.79, "least_unscreened_plasma_energy_over_polarisations_eV": 2.99, "polarisation_of_plasmon_and_onset": "along b", "lowest_plasmon_eV": 14.8, "interband_onset_eV": null, "reflectance_percent": {"450 nm": 55, "550 nm": 68, "633 nm": 66, "650 nm": 65}, "permittivity_at_633_nm": {"ε1": -9.7, "ε2": 34}, "interband_ε2": {"0.5 eV": 41, "0.75 eV": 36, "1 eV": 34, "1.25 eV": 34, "1.5 eV": 37, "2 eV": 33, "3 eV": 11, "5 eV": 7.8}, "plasmonic_quality_−ε1/ε2_at_633_nm": 0.28, "colour_CIELAB": {"L*": 85, "a*": -2, "b*": 10, "C*": 10}, "sunlight_absorbed_by_an_opaque_piece_percent": 38, "daylight_through_a_10_nm_film_percent": 19, "width_of_hyperbolic_range_eV": 0.0, "absorption_of_a_small_sphere_in_water_um2_per_um3": {"400 to 700 nm": 14, "700 to 1350 nm": 3.8}, "mean_interband_ε2_from_800_to_2500_nm": 36}, "structure": {"cell": {"a": 4.376, "b": 5.686, "c": 7.62}, "sites": [["Zr", "4g", 0, 0.2536, 0], ["Cu", "4i", 0, 0, 0.3336], ["Zn", "4j", 0.5, 0, 0.168]], "relaxed_in": "r²SCAN", "starting_structure": "a calculated one from the Alexandria database"}, "ground_state": {"method": "r²SCAN", "program": "dft", "energy_above_hull_meV_per_atom": 49, "magnetic_order": "none"}, "notes_on_the_results": {"notes": ["The free electrons' plasma energy is 4.79 eV (3.0 along a, 7.1 along b and 3.1 along c). The plasmon is given for light polarised along b, where the crystal conducts best. With the transitions between bands, the lowest plasmon lies at 14.80 eV, where that polarisation's ε₁ rises through zero and ε₂, with the free electrons' part, is 0.59.", "For light polarised along b, the ε₂ of the transitions between bands is already over 1 at 0.3 eV, the lowest energy that is looked at, so no onset is given. A clear window, in which it stays under 1 just above the plasmon, is looked for only where the plasmon lies under 5 eV.", "At 633 nm, by axis, ε is 1.0 + 30i along a, −27 + 42i along b and −2.6 + 31i along c. Depending on the polarisation, it reflects 60% along a, 77% along b and 62% along c, a contrast of 17 points.", "The absorption of a small sphere of it in water has no strong, clear peak between 0.5 and 5 eV, but rises to 67 μm² per μm³ by 5 eV. The sphere's plasmon needs ε₁ near −3.5 and a small ε₂.", "From 2.65 eV to 4.14 eV, ε₁ is negative for one polarisation and positive for another, and that is the widest of several such stretches. But to count as hyperbolic it has to be larger in size than ε₂ in both, and no such range is 0.05 eV wide. Within that stretch it comes nearest at 3.88 eV, where ε is 2.2 + 10i along a, −4.8 + 6.8i along b and 1.3 + 10i along c.", "The remaining notes are on the crystal's structure and ground state.", "Another structure of this formula, one from Alexandria in space group P-62m, lies 45 meV per atom below the crystal."]}, "run_times": {"this_property": ["r²SCAN single point with independent-particle optics (6 atoms, 600 k-points, 85 bands, k·p interpolation between the k-points): 2.5 min on 4 vCPUs (Intel Xeon)."]}}